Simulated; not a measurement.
{"formula": "LiAgO", "space_group": "I4/mmm", "property": "refractive index and optical absorption", "method": {"name": "r²SCAN by independent particles, moved to HSE06's gap, without excitons, local fields, phonons or spin–orbit coupling", "program": "dft", "known_error": "In our tests on 54 crystals with direct gaps over 1.2 eV, it missed the refractive index measured below the gap by 3% on average, while Abbe numbers were about a quarter too high, and absorption near the edge was often only half the measured."}, "notes": ["The onsets share the error of HSE06's gap. In our tests on 80 compounds of Cu or Ag, HSE06 missed the measured gap by 0.35 eV on average, and was usually too narrow.", "The remaining notes are on the crystal's structure and ground state.", "r²SCAN puts Cu's and Ag's filled d levels too high, so such a compound's gap is typically 0.8 to 1.5 eV too narrow, and can close."], "caution": "Some of these results are doubtful; see the notes after them.", "structure": {"cell": {"a": 9.176, "c": 3.757}, "sites": [["Li", "8i", 0.3644, 0, 0], ["Ag", "8h", 0.3386, 0.3386, 0], ["O", "8j", 0.1778, 0.5, 0]], "relaxed_in": "r²SCAN", "starting_structure": "a calculated one from the Materials Project"}, "values": {"refractive_index_at_long_wavelengths": 2.2, "electronic_permittivity": 4.82, "refractive_index_at_589_nm": 2.32, "refractive_index_at_589_nm_by_polarisation": {"across c": 2.36, "along c": 2.23}, "birefringence_at_long_wavelengths": 0.11, "birefringence_at_589_nm": 0.133, "abbe_number": null, "onset_of_direct_absorption_at_1_per_μm_eV": 3.38, "onset_above_band_gap_eV": 0.99, "onset_of_direct_absorption_at_10_per_μm_eV": 3.86, "direct_absorption_at_589_nm_per_μm": 0, "efficiency_of_an_ideal_solar_cell_0.5_μm_thick_by_direct_absorption_percent": 1.7}, "ground_state": {"method": "r²SCAN", "program": "dft", "energy_above_hull_meV_per_atom": 0, "magnetic_order": "none"}, "notes_on_the_results": {"notes": ["Every transition is moved up by 0.97 eV, which makes the least direct gap 3.03 eV, as in HSE06. The band gap in HSE06 is 2.39 eV, and without phonons nothing is absorbed between the two.", "The transition across r²SCAN's least direct gap, at Γ, is weak: its Kane energy 2|p|²/m is 0.04 eV, as a mean over polarisations (0.07 across c and 0.00 along c). That is summed over the 2 transitions within about 0.03 eV of the lowest. The first transition at that point whose mean Kane energy is 1 eV or more lies 1.00 eV higher.", "Direct absorption that is under 1 per μm, but can still matter in a thick piece, begins at the least direct gap of 3.03 eV.", "Some polarisation reaches 1 per μm at 3.33 eV, and at 3.77 eV all of them do, a spread of 0.44 eV. By axis, it is first reached at 3.33 eV across c and 3.77 eV along c.", "Up to 10 eV, the mean ε₂, smoothed by 0.1 eV, has peaks of 11 at 5.1 eV and 4.0 at 7.0 eV.", "The mean index rises by 0.1025 from 656 to 486 nm, for an Abbe number of 12.8, which doesn't count, since with phonons the crystal would absorb some of that light across its indirect gap.", "Sunlight (AM1.5G) offers 7.6 mA/cm² above the band gap of 2.39 eV, of which a film 500 nm thick on a mirror, with no reflection at its front, absorbs 0.9 by direct transitions. With only the radiative loss of a perfect absorber with that gap, a film's efficiency would be 1.7%. With so indirect a gap a real film also absorbs with a phonon's help, as silicon does, and could be far more efficient."]}, "run_times": {"this_property": ["HSE06 single point with band energies (12 atoms, 162 k-points, bands at 3 k-points): 38 s on 16 vCPUs (AMD EPYC).", "r²SCAN single point with independent-particle optics (12 atoms, 160 k-points, 80-point k-mesh for the optics, 92 bands, k·p interpolation between the k-points): 39 s on 4 vCPUs (Intel Xeon).", "r²SCAN single point with independent-particle optics (12 atoms, 160 k-points, 1 k-point for the optics, 18 empty bands): 10 s on 4 vCPUs (Intel Xeon).", "Together these used 13 vCPU-minutes."]}}